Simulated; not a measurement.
{"formula": "Ba2NiWO6", "space_group": "Fm-3m", "property": "the elastic constants, and the bulk, shear and Young's moduli, in HSE06", "method": {"name": "small strains in HSE06, starting from the crystal as relaxed in HSE06", "program": "dft", "run_in": "HSE06", "as_run": ["The DFT code strained the relaxed crystal in HSE06. Its stresses aren't corrected for its coarse k-mesh, since we make no such correction for a magnetic insulator."], "in_general": "The crystal is relaxed in HSE06, with D3 dispersion if its ground state is in HSE06+D3 or has layers, chains or molecules, and strained slightly along each independent direction, in its magnetic order. Each cell's atoms are relaxed on a coarse k-mesh, and r²SCAN's change of stress on a fine one corrects for that, except in magnetic, correlated or nearly gapless insulators. The moduli are Hill's means at 0 K. The DFT code relaxes the crystal and each strained cell's atoms, and gives the stresses. Our own scripts combine them and fit the constants."}, "notes": ["The DFT code strained the relaxed crystal in HSE06. Its stresses aren't corrected for its coarse k-mesh, since we make no such correction for a magnetic insulator."], "structure": {"cell": {"a": 8.066}, "sites": [["Ba", "8c", 0.25, 0.25, 0.25], ["Ni", "4a", 0, 0, 0], ["W", "4b", 0.5, 0.5, 0.5], ["O", "24e", 0.2621, 0, 0]], "relaxed_in": "HSE06", "starting_structure": "a measured one from the Crystallography Open Database"}, "values": {"bulk_modulus_in_HSE06_in_GPa": 143, "shear_modulus_in_HSE06_in_GPa": 75, "Young's_modulus_in_HSE06_in_GPa": 192}, "notes_on_the_results": {"notes": ["Elastic constants in GPa (atoms relaxed under strains of about 1%, averaged over magnetic domains): C₁₁ = 216, C₁₂ = 106, C₄₄ = 92.7.", "A polycrystal, by Hill's mean: bulk modulus 143 GPa, shear modulus 75.3 GPa, Young's modulus 192 GPa, Poisson's ratio 0.28."]}, "run_times": {"this_calculation": ["HSE06 relaxation in a fixed cell for the elastic constants, 5 runs (20 atoms, 16 k-points, spin-polarised): from 20 s (1 step) to 45 s (4 steps) on 16 vCPUs (AMD EPYC), summing to 2.9 min."]}}